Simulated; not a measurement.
{"formula": "ScRuPdAl", "space_group": "Pmmm", "property": "optical response and colour of a metal", "method": {"name": "r²SCAN", "program": "dft", "known_error": "In our tests on 21 metals, its reflectance near 633 nm missed the measured one by 4 percentage points in the median, but by 19 to 28 in copper, TiN and AuAl₂, and in an earlier test by 38 in VN."}, "notes": ["The spectrum is that of independent particles, without local fields or spin–orbit coupling. The free electrons' damping isn't calculated, but taken as 0.1 eV. The transitions between bands are smeared by 0.1 eV, and their lifetimes, which would smooth peaks and dips, are left out.", "A reflectance is a flat surface's at normal incidence, and the colour is that of its mirror reflection in daylight. They and ε are means over polarisations. The film is free-standing and has that mean ε, and the sunlight is AM1.5G. The sphere is far smaller than the wavelength, and a value for a range is a mean over photon energy. The dip is the lowest clear local minimum from 390 to 750 nm, and its place is only rough.", "The lowest plasmon is taken as the first energy at which ε₁ rises through zero with an ε₂ under 2, or under 5 if that zero is sharp. The strongest peak of energy loss can lie far higher. Over 8 eV ε₁ often grazes zero, so the plasmon can be many eV wide, and another zero could have counted. Its energy hasn't been tested against measurement."], "values": {"unscreened_plasma_energy_of_free_electrons_eV": 2.96, "least_unscreened_plasma_energy_over_polarisations_eV": 2.77, "polarisation_of_plasmon_and_onset": "along a", "lowest_plasmon_eV": 15.56, "interband_onset_eV": null, "reflectance_percent": {"450 nm": 46, "550 nm": 53, "633 nm": 53, "650 nm": 53}, "permittivity_at_633_nm": {"ε1": 3.4, "ε2": 21}, "dip_in_reflectance": {"wavelength_nm": 400, "reflectance_percent": 42}, "interband_ε2": {"0.5 eV": 52, "0.75 eV": 42, "1 eV": 31, "1.25 eV": 26, "1.5 eV": 27, "2 eV": 21, "3 eV": 13, "5 eV": 10}, "colour_CIELAB": {"L*": 77, "a*": -1, "b*": 6, "C*": 6}, "sunlight_absorbed_by_an_opaque_piece_percent": 45, "daylight_through_a_10_nm_film_percent": 24, "width_of_hyperbolic_range_eV": 0.0, "absorption_of_a_small_sphere_in_water_um2_per_um3": {"400 to 700 nm": 15, "700 to 1350 nm": 4.4}, "mean_interband_ε2_from_800_to_2500_nm": 34}, "structure": {"cell": {"a": 3.227, "b": 4.298, "c": 4.364}, "sites": [["Sc", "1a", 0, 0, 0], ["Ru", "1f", 0.5, 0.5, 0], ["Pd", "1d", 0.5, 0, 0.5], ["Al", "1g", 0, 0.5, 0.5]], "relaxed_in": "r²SCAN", "starting_structure": "a calculated one from the Alexandria database"}, "ground_state": {"method": "r²SCAN", "program": "dft", "energy_above_hull_meV_per_atom": 35, "magnetic_order": "none"}, "notes_on_the_results": {"notes": ["The free electrons' plasma energy is 2.96 eV (3.1 along a, 3.0 along b and 2.8 along c). The plasmon is given for light polarised along a, where the crystal conducts best. That polarisation's ε₁ first rises through zero at 0.64 eV, but with an ε₂ of 27 that is too damped to count as a plasmon. The lowest zero that is sharp, or has little loss, is the plasmon at 15.56 eV.", "For light polarised along a, the ε₂ of the transitions between bands is already over 1 at 0.3 eV, the lowest energy that is looked at, so no onset is given. A clear window, in which it stays under 1 just above the plasmon, is looked for only where the plasmon lies under 5 eV.", "At 633 nm, by axis, ε is 12 + 29i along a, 4.0 + 14i along b and −5.7 + 20i along c. Depending on the polarisation, it reflects 56% along a, 43% along b and 60% along c, a contrast of 16 points by the unrounded values.", "The absorption of a small sphere of it in water has no strong, clear peak between 0.5 and 5 eV, but rises to 49 μm² per μm³ by 5 eV. The sphere's plasmon needs ε₁ near −3.5 and a small ε₂.", "From 1.52 eV to 2.84 eV, ε₁ is negative for one polarisation and positive for another, and that is the widest of several such stretches. But to count as hyperbolic it has to be larger in size than ε₂ in both, and no such range is 0.05 eV wide. Within that stretch it comes nearest at 2.36 eV, where ε is −4.5 + 22i along a, 8.7 + 13i along b and −5.0 + 13i along c.", "The remaining notes are on the crystal's structure and ground state.", "The crystal lies 35 meV per atom above another structure of this formula, one from our own calculations in space group P4/nmm."]}, "run_times": {"this_property": ["r²SCAN single point with independent-particle optics (4 atoms, 980 k-points, 490-point k-mesh for the optics, 60 bands, k·p interpolation between the k-points): 34 s on 4 vCPUs (AMD EPYC)."]}}